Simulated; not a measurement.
{"formula": "CsKLiI3", "space_group": "Cmcm", "property": "electric field gradients and quadrupole couplings", "method": {"name": "r²SCAN+rVV10", "program": "dft", "known_error": "In our tests on 74 crystals, 83 quadrupole couplings of various elements lay typically 10% from the measured ones, and within 25% four times in five, though small ones can be far off."}, "notes": ["The gradients are for atoms at rest. Vzz is the tensor's principal value of largest size. A coupling is the size of eQVzz/h, for the isotope's tabulated quadrupole moment Q (Stone, IAEA, INDC(NDS)-0833, 2021). A site's number counts its element's sites in the structure's order.", "Spin–orbit coupling is left out, which can move the gradients at and beside I. In our tests it moved some heavy elements' by next to nothing, and Bi's in Bi₂Se₃ by over half.", "The remaining notes are on the crystal's structure and ground state.", "The gap of a halide in r²SCAN+rVV10 is typically 25 to 35% too narrow, by our tests.", "With spin–orbit coupling a gap in r²SCAN+rVV10 is usually too narrow, so it needn't be nearer the real one than the gap without."], "structure": {"cell": {"a": 4.886, "b": 16.067, "c": 12.97}, "sites": [["Cs", "4c", 0, 0.261, 0.25], ["K", "4a", 0, 0, 0], ["Li", "4c", 0, 0.5446, 0.25], ["I", "4c", 0, 0.9471, 0.25], ["I", "8f", 0, 0.3596, 0.5747]], "relaxed_in": "r²SCAN+rVV10", "starting_structure": "a calculated one from the Alexandria database"}, "values": {"sites": {"Cs": {"Vzz_1e21_V_per_m2": 0.58, "asymmetry": 0.71, "isotope": "133Cs", "quadrupole_coupling_size_MHz": 0.048, "highest_NQR_line_MHz": 0.01}, "K": {"Vzz_1e21_V_per_m2": -0.47, "asymmetry": 0.33, "isotope": "39K", "quadrupole_coupling_size_MHz": 0.684, "highest_NQR_line_MHz": 0.348}, "Li": {"Vzz_1e21_V_per_m2": -0.066, "asymmetry": 0.15, "isotope": "7Li", "quadrupole_coupling_size_MHz": 0.064, "highest_NQR_line_MHz": 0.032}, "I1": {"Vzz_1e21_V_per_m2": 10.6, "asymmetry": 0.68, "Vzz_axis": "along a", "isotope": "127I", "quadrupole_coupling_size_MHz": 177, "highest_NQR_line_MHz": 49.4}, "I2": {"Vzz_1e21_V_per_m2": 6.96, "asymmetry": 0.54, "Vzz_axis": "towards a neighbouring Li", "isotope": "127I", "quadrupole_coupling_size_MHz": 116, "highest_NQR_line_MHz": 33.1}}}, "ground_state": {"method": "r²SCAN+rVV10", "program": "dft", "energy_above_hull_meV_per_atom": 16, "magnetic_order": "none"}, "notes_on_the_results": {"notes": ["By Löwdin's projections, I1's p orbital along the axis of Vzz holds 1.84 electrons, and the two across it 1.88 each on average; I2's p orbital along the axis of Vzz holds 1.86 electrons, and the two across it 1.87 each on average. These counts move charge from anions to cations, so they compare only between sites with like neighbours, and to about 0.03 electron. In our tests an imbalance of under 0.2 electron followed the gradient poorly."]}, "run_times": {"this_property": ["r²SCAN+rVV10 single point with electric field gradients (12 atoms, 96 k-points): 51 s on 4 vCPUs (Intel Xeon).", "r²SCAN+rVV10 single point (12 atoms, 96 k-points): 67 s on 4 vCPUs (Intel Xeon).", "Together these used 7.9 vCPU-minutes."]}}